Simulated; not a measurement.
{"formula": "Ag2SO3", "space_group": "P2_1/c", "property": "point defect", "of": {"defect": "interstitial Li"}, "method": {"name": "r²SCAN supercell at one k-point, searched from several starting structures in PBEsol, corrected for its size, and set against HSE06's band edges", "program": "VASP 6.6.1, with our DFT code for the band edges and the permittivity, and pydefect 0.10.1 for the correction"}, "notes": ["Charges from +1 to −1 were calculated, in a supercell of 96 atoms whose images lie 12.2 Å apart. There, at one mean-value k-point, away from Γ, VASP relaxed seven defect structures with PBEsol, and then, with r²SCAN, the best at each charge that the defect held. A relaxation stops, often at its first step in the second functional, once it is predicted to gain under 4 meV more in the first or 8 meV in the second, and that gain is counted. One that runs out of steps may have up to 50 meV left. The size correction (after Kumagai and Oba) uses a static permittivity of 8.4 to 11.1 by axis.", "Only its likeliest places were calculated, so a lower one may have been missed. Only the nearest neighbours are listed, so longer bonds may be left out.", "The remaining notes are on the crystal's structure and ground state.", "r²SCAN puts Cu's and Ag's filled d levels too high, so such a compound's gap is typically 0.8 to 1.5 eV too narrow, and can close."], "caution": "Some of these results are doubtful; see the notes after them.", "values": {"stable_charges": null, "transition_levels": null, "formation_energy_with_fermi_level_at_valence_band_top_eV": null, "formation_energy_with_fermi_level_in_mid_gap_eV": null}, "structure": {"cell": {"a": 4.603, "b": 8.01, "c": 10.276, "beta": 111.88}, "sites": [["Ag", "4e", 0.069, 0.0217, 0.2027], ["Ag", "4e", 0.3652, 0.1129, 0.5641], ["S", "4e", 0.313, 0.7076, 0.6201], ["O", "4e", 0.1644, 0.6238, 0.1281], ["O", "4e", 0.3086, 0.6944, 0.4721], ["O", "4e", 0.3462, 0.2196, 0.784]], "relaxed_in": "r²SCAN", "starting_structure": "a measured one from the Crystallography Open Database"}, "ground_state": {"method": "r²SCAN", "program": "our DFT code", "energy_above_hull_meV_per_atom": 97, "magnetic_order": "none"}, "notes_on_the_results": {"notes": ["The band edges are HSE06's, by our DFT code, 3.5 eV apart. Aligned by the mean electrostatic potential, HSE06's valence-band top lies 0.67 eV below r²SCAN's, and its conduction-band bottom 0.31 eV above r²SCAN's, whose gap is 2.54 eV with the supercell's settings. Unless it is said below, a deep level stays put while those edges move, so its depth changes by that edge's shift.", "The defect's levels aren't settled, since at a charge of −1 the whole cell rearranged. Started from the same rearrangement, the perfect supercell gains nothing that matters in PBEsol, so the rearrangement is the defect's own, and reaches too far for this cell.", "The study goes on without counting those runs of the defect, so none of the numbers below is settled. As the Fermi level rises through the gap, the defect's charge goes from +1 to 0, then −1. (+1/0) lies 2.47 eV above the valence-band top and 1.04 eV below the conduction-band bottom: its electron traps itself on and around one Ag (one with 4 O neighbours). That comes from the closed shell's own orbital, counted from the band edge, which avoids the self-interaction that spreads such a carrier. This level moves with that edge, so HSE06's shift is no part of its depth. In our tests an electron that spreads this far over its neighbours came out up to 1 eV deeper than in HSE06, where that charge often wasn't stable. (0/−1) lies 2.61 eV above the valence-band top and 0.90 eV below the conduction-band bottom. A missing state could only deepen the donor level.", "At a charge of +1, it has 3 O at 1.86 to 1.99 Å, and one Ag atom has moved 0.8 Å away from it. At a charge of −1, it has 3 O at 1.88 to 1.93 Å, and one O atom has moved 1.3 Å towards it. At a charge of 0 the defect has the trapped electron. 19% of its orbital is on one Ag, with 32% in all on three more Ag nearby. The first Ag's 4 bonds to O, of 2.28 to 2.48 Å, lengthen by between 0.01 and 0.36 Å.", "Formation energy, not settled: 2.63 eV with the Fermi level in mid-gap (0.87 eV at the valence-band top and 2.44 eV at the conduction-band bottom), under the conditions of growth that favour the defect most, with a chemical potential, counted from the element at 0 K, of −4.00 eV for Li, in equilibrium with solid AgS₂ (structure by analogy), solid Ag₃SO₄ from our own calculations, solid Ag₂S₂O₇ from the Materials Project and solid Li₂S₂O₇ from the Materials Project. These energies put the crystal 97 meV per atom above its competing phases of other formulas, so it is taken as level with them, which narrows the chemical potentials' range or fixes them.", "At a charge of 0 the defect can capture a hole from the valence-band top, which frees 2.47 eV. Its luminescence isn't settled, since its levels aren't, so these numbers are only for information. The atoms then move, by 8.8 amu^½ Å in mass-weighted distance, and give 0.82 eV to phonons, so the emission peaks at 1.65 eV. Of that relaxation, 0.20 eV is the correction for the cell's size, mostly for the ions' polarisation beyond it. The motion and its forces are only those within the cell. By the forces that set off that motion, the phonons' mean energy is 30 meV, and so the Huang–Rhys factor is 27. That makes the band 0.37 eV wide at half its height in the cold, and 0.51 eV at 300 K. The two states' parabolas cross 0.83 eV up, which is the classical barrier to capture without light. Any error in HSE06's gap passes into these energies.", "At a charge of −1 at least one starting structure didn't settle, or rearranged the whole cell, and is left out. At a charge of −1 the defect has more electrons than its kind usually holds. The extra electrons may be trapped on the host's atoms beside it, and no run shows whether they would be lower if trapped far away.", "These further numbers aren't settled. Another state at a charge of −1 isn't counted, since the whole cell rearranged. If it is counted, then by r²SCAN's own states, at +1, 0 and −1, without the trapped one, (+1/−1) lies 1.23 eV below the conduction-band bottom."], "on_the_method": {"known_error": "This sort of defect wasn't checked systematically, but donors' levels deeper than 0.1 eV were 0.4 eV from measured ones on average, and anion vacancies' 0.6 eV; formation energies were 0.5 eV off for Schottky and Frenkel pairs, nearly all in halides, and a like calculation of neutral oxygen vacancies was 0.8 eV off."}}, "run_times": {"this_property": ["Our DFT code, r²SCAN single point (24 atoms, 36 k-points): 14 s on 4 vCPUs (AMD EPYC).", "Our DFT code, HSE06 single point with band energies (24 atoms, 45 k-points, bands at 3 k-points): 5.0 min on 16 vCPUs (AMD EPYC).", "Our DFT code, r²SCAN single point with band energies (24 atoms, 64 k-points, bands at 4 k-points): 10 s on 16 vCPUs (AMD EPYC).", "Our DFT code, r²SCAN DFPT Γ-point phonons, permittivity and Born charges with their ground state (24 atoms, 54 k-points, further k-points of its own for the field's response): 6 s on one H100 GPU.", "pydefect, finite-size charge corrections, 17 runs: 2 to 4 s each on 4 vCPUs, summing to 44 s.", "Its runs, timed or not, include those on the perfect crystal, and any on an element, but not those behind its hull of competing phases."]}}